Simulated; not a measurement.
{"formula": "Sr3Fe2GaO9", "space_group": "P-3m1", "property": "magnetic ground state among collinear orders", "method": {"name": "r²SCAN+U (U = 2.5 eV on Fe)", "program": "dft", "known_error": "On oxides and halides with a U in our tests, it told rightly whether a magnet has a net moment or is an antiferromagnet in 158 of 184, missed measured ordered moments by 0.3 μB on average, and gave an order to 10 of 11 that really have none. Its competing phases and elements may have used any of our builds. Put on one zero, their energies agreed within 0.13 meV per atom in nine of ten, but about one magnetic run in fifty ended in another state."}, "notes": ["The moments are spins alone, and a site's is that within a sphere whose radius is about 0.4 of its atom's shortest bond.", "The polarisation is averaged over about 0.1 eV.", "Moments that are too large can reverse the polarisation's sign, as they do in iron."], "caution": "Some of these results are doubtful; see the notes after them.", "values": {"magnetic_order": "ferromagnetic", "kind_of_order_is_decided_in_this_method": true, "net_moment_μB_per_formula_unit": 7.17, "magnetisation_T": 0.49, "site_moments_μB": {"Fe": 3.27}, "spin_polarisation_at_fermi_level_percent": 18, "list_of_orders": [{"order": "parallel spins", "energy_meV_per_magnetic_atom": 0}, {"order": "spins opposed in none of the Fe–Fe pairs at 3.87 Å and all at 5.41 Å", "energy_meV_per_magnetic_atom": 25}, {"order": "spins opposed in 1/6 of the Fe–Fe pairs at 3.87 Å and 1/3 at 5.41 Å", "energy_meV_per_magnetic_atom": 53}, {"order": "spins opposed in 1/3 of the Fe–Fe pairs at 3.87 Å and 1/3 at 5.41 Å", "energy_meV_per_magnetic_atom": 83}, {"order": "spins opposed in all of the Fe–Fe pairs at 3.87 Å and none at 5.41 Å", "energy_meV_per_magnetic_atom": 198}]}, "structure": {"cell": {"a": 5.437, "c": 6.669}, "sites": [["Sr", "1a", 0, 0, 0], ["Sr", "2d", "1/3", "2/3", 0.3322], ["Fe", "2d", "1/3", "2/3", 0.8307], ["Ga", "1b", 0, 0, 0.5], ["O", "3e", 0.5, 0, 0], ["O", "6i", 0.1689, 0.8311, 0.6712]], "relaxed_in": "r²SCAN+U (U = 2.5 eV on Fe)", "starting_structure": "a calculated one from the Alexandria database"}, "ground_state": {"method": "r²SCAN+U", "program": "dft", "energy_above_hull_meV_per_atom": 40}, "notes_on_the_results": {"notes": ["By their coarse meshes of k-points, the list's energies can be several meV off.", "The pairs that O bridges at over 140° are Fe–O–Fe at 3.87 Å (180°).", "This is the lowest state found from ten collinear starts. The list's distances and energies, per Fe, are from rougher runs with fewer k-points, on the structure relaxed from parallel spins. With the two compared states relaxed and with the full k-points, the best other state lies 24 meV per Fe higher. The list leaves out further states, from +91 up.", "The electrons with a U may settle in several states, and this is the lowest that a search found in this cell.", "The minority spin has a gap of 1.53 eV, with the Fermi level within 0.05 eV of its lower edge.", "The crystal comes out as a metal with its U, which suits insulators: a U favours moments, and an order of charges or orbitals that would open a gap can be missed."]}}